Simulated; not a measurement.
{"formula": "Ge3N4", "space_group": "P6_3/m", "property": "surface energy and band edges", "of": {"face": "(1 1 -2 0)", "termination": "half a plane of N, with Ge at 0.26 Å beneath it as cut"}, "method": {"name": "r²SCAN on a slab, with HSE06 for the band edges that are marked so", "program": "dft", "known_error": "In our tests on ten faces, ionisation energies were on average 0.4 eV off in HSE06 and 0.8 in r²SCAN, and up to 1.1 and 1.7 too low (MgO), and seven faces' affinities 0.3 and 0.4 eV off on average, and up to 0.9 and 1.2; the surface energy is untested."}, "notes": ["The band edges are the crystal's own, and leave out the face's states in the gap.", "The cut leaves half of one plane on each side, and a face that ends in a whole plane can have very different values.", "The cut breaks 9.3 Ge–N (1.83 to 1.84 Å) bonds per nm², for the two new faces together.", "The slab is bare and stoichiometric. A learned potential (PET-OMat) chose its cut and starting positions, from which r²SCAN relaxed it, with its middle held. A reconstruction may have been missed.", "The remaining notes are on the crystal's structure and ground state.", "The gap in r²SCAN is typically 20 to 30% too narrow, by our tests."], "caution": "Some of these results are doubtful; see the notes after them.", "values": {"surface_energy_J_per_m2": 1.62, "ionisation_energy_eV": 6.39, "electron_affinity_eV": 3.72, "ionisation_energy_hse06_eV": 7.01, "electron_affinity_hse06_eV": 3.31, "gap_at_face_eV": 0.75, "filled_surface_states_above_valence_top_eV": 0.95, "empty_surface_states_below_conduction_bottom_eV": 0.97, "tensile_surface_stress_averaged_over_directions_N_per_m": 3.9, "outer_atoms_move_out_from_slab_middle_A": {"N": -0.1}}, "structure": {"cell": {"a": 8.043, "c": 3.08}, "sites": [["Ge", "6h", 0.1713, 0.4063, 0.25], ["N", "2c", "1/3", "2/3", 0.25], ["N", "6h", 0.3306, 0.3028, 0.25]], "relaxed_in": "r²SCAN", "starting_structure": "a calculated one from the Materials Project", "slab": {"atoms": 70, "thickness_A": 20.1, "surface_cell": {"a": 3.08, "b": 13.93, "gamma": 90.0}}}, "ground_state": {"method": "r²SCAN", "program": "dft", "energy_above_hull_meV_per_atom": 0, "magnetic_order": "none"}, "notes_on_the_results": {"notes": ["Relaxing forms new Ge–N bonds of 1.90 Å in place of severed ones.", "It moves N atoms by up to 1.6 Å, so the values are of a face that has rearranged, and may no longer end as it was cut.", "Those states suggest that broken Ge–N bonds are left dangling, and a face that rebonds can have a far lower energy and other band edges."]}, "run_times": {"this_property": ["The learned potential PET-OMat, first guess at the structure, which DFT may not use (14 atoms): 10 s on 4 vCPUs (AMD EPYC).", "The learned potential PET-OMat, screening and relaxations of candidate slabs, 3 runs (at most 128 atoms): from 59 s (1 face) to 10 min (12 faces) on 16 vCPUs, summing to 13 min.", "r²SCAN single point, 11 runs: from 15 s (42 atoms, 12 k-points, cell with vacuum) to 7.9 min (84 atoms, 63 k-points, cell with vacuum) on 16 vCPUs, summing to 19 min.", "r²SCAN single point, 5 runs: from 5 s (14 atoms, 72 k-points) to 28 s (28 atoms, 100 k-points) on 4 vCPUs (AMD EPYC), summing to 81 s.", "r²SCAN relaxation in a fixed cell, 6 runs (cell with vacuum): from 28 s (56 atoms, 4 k-points, 4 steps) to 8.3 min (56 atoms, 6 k-points, 12 steps) on 16 vCPUs, summing to 19 min.", "r²SCAN single point with band energies, 3 runs (cell with vacuum): from 41 s (84 atoms, 9 k-points, bands at 8 k-points) to 5.5 min (84 atoms, 20 k-points, bands at 16 k-points) on 16 vCPUs (AMD EPYC), summing to 7.8 min.", "r²SCAN single point with band energies, 2 runs (14 atoms, bands at 1 k-point): 4 s (63 k-points) and 6 s (72 k-points) on 4 vCPUs (AMD EPYC).", "HSE06 single point, 4 runs: from 25 s (14 atoms, 72 k-points) to 14 min (42 atoms, 12 k-points, cell with vacuum) on 16 vCPUs, summing to 30 min.", "Together these used 24 vCPU-hours.", "These runs were for 3 cuts of its faces together."]}}